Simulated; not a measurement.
{"formula": "Ga2O3", "crystal": "β-Ga2O3", "space_group": "C2/m", "property": "how much a point defect lowers the lattice thermal conductivity", "of": {"defect": "a vacancy on O's site", "site": "4i (0.1647, 0, 0.6094)", "charge": 0, "unpaired_electrons": 0, "masses_amu": {"O": 16.0}, "1e20_per_cm3_as_percent_of_the_atoms": 0.11}, "series": ["Defects on O's site in β-Ga2O3, at a charge of 0, as scatterers of heat", "A vacancy on O's site in β-Ga2O3, at 4i (0.1647, 0, 0.6094), at each charge, as a scatterer of heat", "A vacancy on O's site in different crystals, at a charge of 0, as a scatterer of heat"], "method": {"programs": "VASP 6.6.1 for the forces, phono3py 4.13 for three-phonon scattering and the Boltzmann equation, FourPhonon 1.3 for four-phonon scattering, and our own scripts for the sum over the three lowest branches, isotope scattering (by Tamura's formula), relaxations, force constants and T-matrix", "steps": ["The defect was relaxed in r²SCAN from only 3 starting structures, which ended within 0.01 eV of each other, and the lowest was kept, so a lower structure may have been missed. Its charge and spin were chosen to give a closed shell, and we haven't checked that this charge is the stable one at any Fermi level.", "It was relaxed in r²SCAN in supercells of 90 and 160 sites, and from r²SCAN's structure in HSE06 and in PBEsol in 90, each at that method's own lattice constants. Its distances and stretching constants are given for the large supercell in r²SCAN, and for the small one in the other two.", "In each of those, force constants were calculated for the first neighbours of the vacant site, and for any far-moved or spin-bearing atoms and their neighbours, by moves of ±0.02 Å, with symmetry used for equivalent atoms. In r²SCAN's small supercell that was done for the nearest 18 atoms, out to about the second neighbours, and every method takes the outer ones' part from there. HSE06 and PBEsol take the change from the small supercell to the large one from r²SCAN. Further out, to about 9 Å, the change in the force constants comes from the defect's strain and the pure crystal's third-order constants.", "Each phonon's rate of scattering is the T-matrix's, which holds to all orders for one defect in an endless crystal (after Mingo and others, 2010). It's averaged over the defect's orientations, multiplied by the concentration, and added to the phonon's other rates. A rate that is given for a frequency is a weighted mean over the phonons within about 12% of it, each scaled to it as the fourth power (or within about 20% and as the square, for the pure crystal's). So near a sharp resonance it can be far from the rate at that very frequency. Mass and bonds interfere, so their separate parts don't add up to the whole. A resonance here is a frequency at which one scattering channel's phase shift rises through an odd multiple of π/2, where that channel scatters as strongly as it can. It may be sharp or very broad, and is counted only if the shift goes on by at least 0.1π before it falls back. The shifts are found with the crystal's spectrum smoothed over about 0.2% of its highest frequency, so a resonance that needs a sharper feature of that spectrum, such as a flat band's edge, isn't counted. In 200 tests on coarser grids of frequencies and wavevectors, 96% gave the same result within 3%. In the others the lowest resonance moved by up to 60%, or was found on only one grid.", "The pure crystal was relaxed in each method, at 0 K and with no thermal expansion. HSE06's was relaxed in r²SCAN with the hybrid's change in the forces and stress added, as found in a supercell of 90 atoms.", "Its harmonic force constants come from moving each atom by ±0.02 Å, in r²SCAN in a supercell of 160 atoms. HSE06's and PBEsol's are those, plus the method's own difference from r²SCAN in 90 atoms. Each supercell has one k-point, away from Γ, and a cutoff of 420 eV. The dipoles' long-range part has VASP's Born charges in PBEsol, and the electronic permittivity in r²SCAN from our DFT code. It's multiplied by 1.05 in HSE06 and 0.91 in PBEsol, as fitted to their distant force constants.", "Its third- and fourth-order constants were fitted to the forces in small, randomly shaken supercells, in r²SCAN and in PBEsol. HSE06 has no fit of its own. It takes r²SCAN's, with the third order multiplied by 0.99, the ratio of the two methods' cubic forces in one shaken supercell.", "The conductivity is the lattice's alone, with three-phonon, four-phonon and natural isotope scattering, and is a mean over directions unless one is named. Relaxation times were summed over a mesh of 2,990 wavevectors, except in the three lowest branches, which our own script summed over 6,000 distinct ones that crowd towards Γ. There the three- and four-phonon rates are interpolated, with the three-phonon ones near Γ calculated on meshes two and four times as fine. For longer waves than were calculated, both are taken to fall as the square of the frequency. What the full solution of the Boltzmann equation adds to the relaxation times' result was taken from a mesh of 126 wavevectors, and the tunnelling between branches was added."], "known_error": "This method missed our pass mark against measurements at 300 K. For 11 impurities that give few free carriers, r²SCAN's added thermal resistivity is typically off by a factor of 1.6, either way, where the mark was 1.5. The worst three are off by 2.5 to 3, and the conductivity itself typically by 22%. Of 21 pairs of their samples that differ clearly, 15 are in the right order. A twelfth impurity gave no result. No oxide is in that check. The change in the force constants is cut off beyond the nearest atoms, in every method alike. Against r²SCAN's own forces for a frozen sound wave, on ten dopants, that put the bonds' part of the scattering off by about 10% in the middle of the acoustic band, and by a typical factor of 1.5 (2.7 at worst) at the lowest frequencies tested, either way. Against published calculations of 12 defects, r²SCAN's added resistivity is within 40% for nine. For three shallow dopants it's about two to four times smaller than theirs, which we haven't explained."}, "results": {"r²SCAN": {"mean_conductivity_at_300_K_W_per_m_K": {"pure": 19.0, "1e17 per cm³": 19.0, "1e18 per cm³": 18.9, "1e19 per cm³": 18.3, "1e20 per cm³": 15.2, "1e21 per cm³": 8.38}, "defects_per_cm3_that_lower_it_by": {"a tenth": 3.4e+19, "half": 7e+20}, "with_1e20_defects_per_cm3": {"fall_at_300_K_percent": 20, "added_thermal_resistivity_at_300_K_m_K_per_kW": 13, "other_conductivities_W_per_m_K": {"along a, at 300 K": {"pure": 14.1, "with_defects": 11.4}, "along b, at 300 K": {"pure": 24.5, "with_defects": 19.3}, "across a and b, at 300 K": {"pure": 18.6, "with_defects": 14.8}, "at 200 K": {"pure": 32.5, "with_defects": 23.1}, "at 400 K": {"pure": 13.6, "with_defects": 11.5}, "at 600 K": {"pure": 8.71, "with_defects": 7.76}, "with boundaries that limit free paths to 20 nm, at 300 K": {"pure": 6.17, "with_defects": 5.54}, "with boundaries that limit free paths to 100 nm, at 300 K": {"pure": 10.2, "with_defects": 8.55}, "with boundaries that limit free paths to 1000 nm, at 300 K": {"pure": 15.0, "with_defects": 11.8}}, "below_which_half_of_the_heat_is_carried_by_relaxation_times_at_300_K": {"frequency_THz": {"pure": 2.3}, "free_path_nm": {"pure": 79}}, "mean_scattering_rates_of_phonons_at_300_K_per_ns": {"1 THz": {"by_the_defects": 9.2, "in_the_pure_crystal": 16}, "1.5 THz": {"by_the_defects": 190, "in_the_pure_crystal": 36}, "2 THz": {"by_the_defects": 26, "in_the_pure_crystal": 63}, "3 THz": {"by_the_defects": 20, "in_the_pure_crystal": 130}, "4 THz": {"by_the_defects": 47, "in_the_pure_crystal": 210}, "6 THz": {"by_the_defects": 54, "in_the_pure_crystal": 320}}}, "lowest_resonance": {"frequency_THz": 1.4}, "the_neighbours_of_the_empty_site": [{"to": "1 Ga", "distance_Å": 1.48}, {"to": "2 Ga", "distance_Å": 1.97}], "O's_neighbours_in_the_pure_crystal": [{"to": "1 Ga", "distance_Å": 1.84, "stretching_constant_eV_per_Å2": 13.4}, {"to": "2 Ga", "distance_Å": 1.95, "stretching_constant_eV_per_Å2": 6.1}]}, "HSE06": {"mean_conductivity_at_300_K_W_per_m_K": {"pure": 16.4, "1e17 per cm³": 16.4, "1e18 per cm³": 16.4, "1e19 per cm³": 15.9, "1e20 per cm³": 13.7, "1e21 per cm³": 8.02}, "defects_per_cm3_that_lower_it_by": {"a tenth": 4.6e+19, "half": 9.3e+20}, "with_1e20_defects_per_cm3": {"fall_at_300_K_percent": 17, "added_thermal_resistivity_at_300_K_m_K_per_kW": 12, "other_conductivities_W_per_m_K": {"along a, at 300 K": {"pure": 12.1, "with_defects": 10.2}, "along b, at 300 K": {"pure": 20.9, "with_defects": 17.2}, "across a and b, at 300 K": {"pure": 16.3, "with_defects": 13.6}, "at 200 K": {"pure": 27.7, "with_defects": 20.9}, "at 400 K": {"pure": 11.8, "with_defects": 10.3}, "at 600 K": {"pure": 7.61, "with_defects": 6.96}, "with boundaries that limit free paths to 20 nm, at 300 K": {"pure": 5.65, "with_defects": 5.16}, "with boundaries that limit free paths to 100 nm, at 300 K": {"pure": 9.04, "with_defects": 7.82}, "with boundaries that limit free paths to 1000 nm, at 300 K": {"pure": 13.1, "with_defects": 10.7}}, "below_which_half_of_the_heat_is_carried_by_relaxation_times_at_300_K": {"frequency_THz": {"pure": 2.2}, "free_path_nm": {"pure": 74}}, "mean_scattering_rates_of_phonons_at_300_K_per_ns": {"1 THz": {"by_the_defects": 11, "in_the_pure_crystal": 21}, "1.5 THz": {"by_the_defects": 130, "in_the_pure_crystal": 47}, "2 THz": {"by_the_defects": 20, "in_the_pure_crystal": 82}, "3 THz": {"by_the_defects": 19, "in_the_pure_crystal": 160}, "4 THz": {"by_the_defects": 47, "in_the_pure_crystal": 280}, "6 THz": {"by_the_defects": 54, "in_the_pure_crystal": 380}}}, "lowest_resonance": {"frequency_THz": 1.3}, "the_neighbours_of_the_empty_site": [{"to": "1 Ga", "distance_Å": 1.5}, {"to": "1 Ga", "distance_Å": 1.91}, {"to": "1 Ga", "distance_Å": 2.01}], "O's_neighbours_in_the_pure_crystal": [{"to": "1 Ga", "distance_Å": 1.83, "stretching_constant_eV_per_Å2": 12.9}, {"to": "2 Ga", "distance_Å": 1.94, "stretching_constant_eV_per_Å2": 5.8}]}, "PBEsol": {"mean_conductivity_at_300_K_W_per_m_K": {"pure": 17.2, "1e17 per cm³": 17.2, "1e18 per cm³": 17.1, "1e19 per cm³": 16.5, "1e20 per cm³": 13.7, "1e21 per cm³": 7.49}, "defects_per_cm3_that_lower_it_by": {"a tenth": 3.3e+19, "half": 6.7e+20}, "with_1e20_defects_per_cm3": {"fall_at_300_K_percent": 21, "added_thermal_resistivity_at_300_K_m_K_per_kW": 15, "other_conductivities_W_per_m_K": {"along a, at 300 K": {"pure": 12.5, "with_defects": 10.1}, "along b, at 300 K": {"pure": 22.4, "with_defects": 17.6}, "across a and b, at 300 K": {"pure": 16.8, "with_defects": 13.3}, "at 200 K": {"pure": 29.1, "with_defects": 20.6}, "at 400 K": {"pure": 12.3, "with_defects": 10.4}, "at 600 K": {"pure": 7.93, "with_defects": 7.04}, "with boundaries that limit free paths to 20 nm, at 300 K": {"pure": 5.83, "with_defects": 5.24}, "with boundaries that limit free paths to 100 nm, at 300 K": {"pure": 9.48, "with_defects": 7.94}, "with boundaries that limit free paths to 1000 nm, at 300 K": {"pure": 13.8, "with_defects": 10.8}}, "below_which_half_of_the_heat_is_carried_by_relaxation_times_at_300_K": {"frequency_THz": {"pure": 2.2}, "free_path_nm": {"pure": 72}}, "mean_scattering_rates_of_phonons_at_300_K_per_ns": {"1 THz": {"by_the_defects": 14, "in_the_pure_crystal": 18}, "1.5 THz": {"by_the_defects": 140, "in_the_pure_crystal": 40}, "2 THz": {"by_the_defects": 25, "in_the_pure_crystal": 70}, "3 THz": {"by_the_defects": 28, "in_the_pure_crystal": 140}, "4 THz": {"by_the_defects": 50, "in_the_pure_crystal": 230}, "6 THz": {"by_the_defects": 52, "in_the_pure_crystal": 350}}}, "lowest_resonance": {"frequency_THz": 1.4}, "the_neighbours_of_the_empty_site": [{"to": "1 Ga", "distance_Å": 1.49}, {"to": "1 Ga", "distance_Å": 1.95}, {"to": "1 Ga", "distance_Å": 1.99}], "O's_neighbours_in_the_pure_crystal": [{"to": "1 Ga", "distance_Å": 1.84, "stretching_constant_eV_per_Å2": 12.4}, {"to": "2 Ga", "distance_Å": 1.95, "stretching_constant_eV_per_Å2": 5.7}]}}, "agreement": "At 300 K, 1e20 of these defects per cm³ lower the mean conductivity by 20% in r²SCAN, 17% in HSE06 and 21% in PBEsol. So the methods roughly agree on the added resistivity, whose largest value is 1.23 times the smallest. The lowest resonance is at 1.4 THz in r²SCAN, 1.3 THz in HSE06 and 1.4 THz in PBEsol.", "structure": {"host": {"cell_in_Å": {"r²SCAN": {"a": 12.276, "b": 3.047, "c": 5.822, "β": 103.8}, "HSE06": {"a": 12.285, "b": 3.042, "c": 5.807, "β": 103.736}, "PBEsol": {"a": 12.273, "b": 3.049, "c": 5.811, "β": 103.733}}, "sites_in_r²SCAN": [["Ga", "4i", 0.0907, 0.0, 0.295], ["Ga", "4i", 0.3412, 0.0, 0.1853], ["O", "4i", 0.1647, 0.0, 0.6094], ["O", "4i", 0.1733, 0.0, 0.0629], ["O", "4i", 0.4963, 0.0, 0.7561]], "starting_structure": "a measured one from the Crystallography Open Database"}, "nearby_atoms_in_r²SCAN_in_Å_from_the_empty_site_with_x_along_a_and_y_in_the_plane_of_a_and_b": [["Ga", -0.38, 0.0, -1.44], ["Ga", -0.38, -1.55, 1.15], ["Ga", -0.38, 1.55, 1.15], ["O", -0.53, 0.0, 2.49], ["O", 1.52, -1.49, 1.81], ["O", 1.52, 1.49, 1.8], ["O", -2.28, 1.52, 0.82], ["O", -2.28, -1.52, 0.82], ["O", -1.45, -1.48, -2.04], ["O", -1.45, 1.48, -2.04], ["O", -0.01, 3.06, -0.01], ["O", -0.01, -3.06, -0.01], ["O", 2.4, -1.53, -1.23], ["O", 2.4, 1.53, -1.23], ["O", 0.85, 0.0, -3.03], ["Ga", 2.9, -1.53, 0.54], ["Ga", 2.9, 1.53, 0.54], ["Ga", -3.29, 0.0, 0.53]]}, "notes": {"on all the methods": ["These values are for this defect alone, spread at random, with no clusters or precipitates. The higher concentrations may be far more than the crystal can dissolve.", "In r²SCAN the defect has less symmetry in the small supercell than in the large one. So where HSE06 and PBEsol split neighbours or stiffnesses that are alike in r²SCAN, that's probably their small supercell's doing.", "Spin–orbit coupling is left out.", "In r²SCAN, the added resistivity at 1e20 per cm³ changes by 3.7% without the finest mesh of wavevectors, by relaxation times, and by 2.4% if the second neighbours' own force constants come from the strain alone.", "One of the pure crystal's shear moduli can be found from its long waves in two ways, which elasticity requires to agree. As speeds of sound, they differ by 8% in r²SCAN, probably from errors in the supercell's most distant force constants. ", "The pure crystal's own force constants and scattering rates were calculated once beforehand, in 1,291 core-hours, which the runs below leave out."]}, "run_times": ["r²SCAN relaxation in VASP, 6 runs (89 atoms): 820 to 1,633 s each on 16 vCPUs (AMD EPYC, Intel Xeon).", "r²SCAN force constants in VASP, 9 runs (89 atoms): 1,336 to 3,479 s each on 16 vCPUs (AMD EPYC, Intel Xeon).", "the change in the force constants, and the supercell's stability, 4 runs: 1 to 3 s each on 4 vCPUs (AMD EPYC, Intel Xeon).", "r²SCAN relaxation in VASP, 2 runs (159 atoms): 537 to 1,968 s each on 32 vCPUs (AMD EPYC).", "r²SCAN force constants in VASP, 4 runs (159 atoms): 1,644 to 3,376 s each on 32 vCPUs (AMD EPYC, Intel Xeon).", "the T-matrix, and the Boltzmann equation in phono3py, 3 runs: 125 to 201 s each on 16 vCPUs (AMD EPYC, Intel Xeon).", "the scattering's phase shifts, for any resonances, 3 runs: 71 to 87 s each on 16 vCPUs (AMD EPYC).", "HSE06 relaxation in VASP, 2 runs (89 atoms): 1,659 to 1,946 s each on 32 vCPUs (AMD EPYC).", "HSE06 force constants in VASP, 3 runs (89 atoms): 2,749 to 3,676 s each on 32 vCPUs (AMD EPYC, Intel Xeon).", "PBEsol relaxation in VASP (89 atoms): 320 s on 16 vCPUs (AMD EPYC).", "PBEsol force constants in VASP (89 atoms): 1,015 s on 16 vCPUs (Intel Xeon)."]}